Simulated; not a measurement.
{"formula": "Pt8Ga2Sb", "space_group": "C2/m", "property": "Bader charges", "method": {"name": "r²SCAN, with Bader's analysis of the density", "program": "our DFT code", "known_error": "In our tests on over 100 crystals, our DFT code's and VASP's mean charges of an element differed by 0.01 e in the median, and by about 0.3 e at most, in perchlorates, where our DFT code's match a calculation with all the electrons."}, "notes": ["Sites are numbered by element in the order of the structure's list, and are given only where an element's atoms differ by 0.05 e or more.", "A Bader charge is not an oxidation state: in a salt it's usually smaller, and in an alloy it also counts how the atoms share the space.", "Our own script averages the atoms' charges, and gives any maximum of the density on a bond between two like atoms of a non-metal or metalloid to those atoms.", "Electrons between the atoms, as in an electride, count as an atom's unless the density has a maximum there.", "The values leave out spin–orbit coupling."], "structure": {"cell": {"a": 14.169, "b": 3.85, "c": 6.637, "beta": 104.04}, "sites": [["Pt", "4i", 0.0989, 0, 0.5021], ["Pt", "4i", 0.1752, 0, 0.9521], ["Pt", "4i", 0.3258, 0, 0.7203], ["Pt", "4i", 0.4747, 0, 0.2634], ["Ga", "4i", 0.2951, 0, 0.3154], ["Sb", "2a", 0, 0, 0]], "relaxed_in": "r²SCAN", "starting_structure": "a calculated one from the Alexandria database"}, "values": {"mean_charges_e": {"Pt": -0.37, "Ga": 0.94, "Sb": 1.05}, "charges_of_unlike_sites_e": {"Pt1": -0.29, "Pt2": -0.4, "Pt3": -0.4, "Pt4": -0.38}, "mean_basin_volumes_Å3": {"Pt": 17.5, "Ga": 9.8, "Sb": 15.7}}, "ground_state": {"method": "r²SCAN", "program": "our DFT code", "energy_above_hull_meV_per_atom": 85, "magnetic_order": "none"}, "run_times": {"this_property": ["Our DFT code, r²SCAN single point with Bader charges (11 atoms, 600 k-points): 25 s on 16 vCPUs (Intel Xeon)."]}}